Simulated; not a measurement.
{"formula": "LaAuGa", "space_group": "Imm2", "property": "Bader charges", "method": {"name": "r²SCAN, with Bader's analysis of the density", "program": "our DFT code", "known_error": "In our tests on over 100 crystals, our DFT code's and VASP's mean charges of an element differed by 0.01 e in the median, and by about 0.3 e at most, in perchlorates, where our DFT code's match a calculation with all the electrons."}, "notes": ["A Bader charge is not an oxidation state: in a salt it's usually smaller, and in an alloy it also counts how the atoms share the space.", "Our own script averages the atoms' charges, and gives any maximum of the density on a bond between two like atoms of a non-metal or metalloid to those atoms.", "Electrons between the atoms, as in an electride, count as an atom's unless the density has a maximum there.", "The values leave out spin–orbit coupling."], "structure": {"cell": {"a": 4.646, "b": 7.535, "c": 7.958}, "sites": [["La", "2a", 0, 0, 0], ["La", "2b", 0, 0.5, 0.0544], ["Au", "4d", 0, 0.2263, 0.3631], ["Ga", "4d", 0, 0.3093, 0.6962]], "relaxed_in": "r²SCAN", "starting_structure": "a calculated one, made by putting other elements into a structure from the Materials Project or the Crystallography Open Database and relaxing it with the learned potential PET-OMat"}, "values": {"mean_charges_e": {"La": 1.55, "Au": -1.27, "Ga": -0.27}, "mean_basin_volumes_Å3": {"La": 22.2, "Au": 27.5, "Ga": 19.9}}, "ground_state": {"method": "r²SCAN", "program": "our DFT code", "energy_above_hull_meV_per_atom": 0, "magnetic_order": "none"}, "run_times": {"this_property": ["Our DFT code, r²SCAN single point with Bader charges (6 atoms, 720 k-points): 36 s on 4 vCPUs (AMD EPYC)."]}}